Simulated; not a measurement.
{"formula": "C5H6N6S4", "space_group": "P-1", "property": "effective masses", "method": {"name": "r²SCAN+rVV10 without spin–orbit coupling or phonons, as the bare bands' conductivity masses, averaged over each edge's carriers at 300 K", "program": "The DFT code and BoltzTraP2 26.3.1"}, "notes": ["A carrier's mass is the harmonic mean over directions.", "The distance to the next band is the least at one k-point, among the states within 0.1 eV of the edge.", "A density-of-states mass gives the effective density of states at 300 K, and can lie under the conductivity mass where a band isn't parabolic.", "Coordinates of k are in the reciprocal axes of the conventional cell.", "The remaining notes are on the crystal's structure and ground state.", "In a crystal of molecules, the gap in r²SCAN+rVV10 was typically 35 to 45% narrower than by G₀W₀ in our tests."], "structure": {"cell": {"a": 5.373, "b": 7.089, "c": 13.403, "alpha": 82.73, "beta": 88.88, "gamma": 75.85}, "sites": [["C", "2i", 0.0946, 0.3148, 0.3279], ["C", "2i", 0.1324, 0.0621, 0.7641], ["C", "2i", 0.1437, 0.8043, 0.3784], ["C", "2i", 0.1693, 0.1853, 0.9492], ["C", "2i", 0.1799, 0.5013, 0.8089], ["H", "2i", 0.0382, 0.7578, 0.0587], ["H", "2i", 0.2128, 0.1286, 0.0282], ["H", "2i", 0.2244, 0.1739, 0.4644], ["H", "2i", 0.2828, 0.6837, 0.5178], ["H", "2i", 0.4405, 0.1256, 0.3648], ["H", "2i", 0.505, 0.6549, 0.4193], ["N", "2i", 0.0973, 0.1198, 0.5972], ["N", "2i", 0.1417, 0.5994, 0.6444], ["N", "2i", 0.2522, 0.0464, 0.679], ["N", "2i", 0.2776, 0.211, 0.3917], ["N", "2i", 0.2919, 0.4965, 0.7219], ["N", "2i", 0.3322, 0.7216, 0.4449], ["S", "2i", 0.1373, 0.3572, 0.1984], ["S", "2i", 0.194, 0.8281, 0.2493], ["S", "2i", 0.2776, 0.9736, 0.8813], ["S", "2i", 0.3266, 0.3858, 0.9227]], "relaxed_in": "r²SCAN+rVV10", "starting_structure": "a measured one from the Crystallography Open Database"}, "values": {"electron_mass_mₑ": 4.8, "electron_masses_by_direction_mₑ": {"at 9° from b": 2.3, "at 26° from the normal to the bc plane": 7.5, "at 3° from [10−1]": 16}, "electron_density_of_states_mass_mₑ": 4.8, "effective_density_of_conduction_states_at_300_K_per_cm3": 2.6e+20, "conduction_bottom_at": "zone-boundary point k = (0.5, 0, 0)", "distance_to_the_next_conduction_band_eV": 0.08, "hole_mass_mₑ": 7.0, "hole_masses_by_direction_mₑ": {"at 12° from [101]": 4.0, "at 13° from the normal to the ac plane": 7.7, "at 28° from [11−1]": 21}, "hole_density_of_states_mass_mₑ": 5.9, "effective_density_of_valence_states_at_300_K_per_cm3": 3.6e+20, "valence_top_at": "zone-boundary point k = (0, 0.5, 0)", "distance_to_the_next_valence_band_eV": 0.06}, "ground_state": {"method": "r²SCAN+rVV10", "program": "dft", "energy_above_hull_meV_per_atom": 240, "magnetic_order": "none"}, "notes_on_the_results": {"notes": ["The remaining notes are on the crystal's structure and ground state.", "Its volume ends 5% smaller than in the measured structure from which it began. The calculation leaves out thermal and zero-point expansion."], "on_the_method": {"known_error": "We have no test on crystals of molecules or on bands as narrow as its electrons' and holes', whose masses depend strongly on the functional, and whose real carriers often hop as small polarons."}}, "run_times": {"this_property": ["r²SCAN+rVV10 single point with band energies, 4 runs (42 atoms, 24 k-points): from 12 s (bands at 62 k-points) to 31 s (bands at 320 k-points) on 16 vCPUs (AMD EPYC), summing to 93 s.", "BoltzTraP2, band interpolation and Boltzmann transport (42 atoms, 4 bands, 315 irreducible k-points): 2 s on 4 vCPUs (Intel Xeon).", "Together these used 25 vCPU-minutes."]}}